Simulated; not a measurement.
{"material": "Pt₅Ga₃ on AlN(0001)", "family": "contacts to nitride semiconductors", "design": {"semiconductor": "AlN", "face": "(0001)", "contact": "Pt5Ga3"}, "name": "Pt₅Ga₃ on AlN(0001)", "semiconductor": "AlN", "semiconductor_face": "(0001)", "contact": "Pt5Ga3", "contact_structure": "relaxed from COD 1523253", "contact_space_group": "Cmmm", "spin": "none, so any magnetic order is left out", "terminating_element": null, "segregated_element": null, "method": "Periodic cells of alternating semiconductor and contact, each with two interfaces and its own orientation of the contact, which takes the strain. The learned potential PET-MAD chose each cell's endings and arrangement. Our DFT code then relaxed all but the semiconductor's middle in r²SCAN (PAW, 480 eV). A barrier joins r²SCAN's Fermi level to the bulk's HSE06 band edges through the electrostatic potential in that middle, with spin–orbit coupling in the valence edge. It is the named face's, and the interface energy is the mean of that face's and the opposite one's. The interface energy is against the bulk semiconductor and the strained contact, whose strain energy is the learned potential's, at the chemical potentials given, which are in the middle of any range that is left free, and against the pure element for any added atoms. That with no reservoir has each cell at the potentials that favour it least, of those that the two crystals allow. A relaxation has settled once its forces are under 0.12 eV/Å and the next step promises under 0.03 eV, or once they are under 0.35 eV/Å and two steps have gained under 0.03 eV.", "check_against_measurements": {"summary": "This method failed its comparison with measurements on such contacts. Against published electron barriers of 13 contacts on GaN and AlN, it was 1.16 eV off (root mean square), though studies of n-type and p-type layers differ by more than that among themselves. Within one study, the difference between two contacts was 1.00 eV off, which is worse than the 0.42 eV of predicting none. AlGaN₂, BN, most compounds and interface energies are unchecked. That comparison came before the search was made to favour stoichiometric faces, and a rerun of most of its cases was still worse than predicting none. The calculated gaps of GaN and AlN are 3.15 and 5.61 eV, against a measured 3.43 (Liu et al., MRS Proceedings) and 6.02 (Physical Review B 82, 075208, 2010). So these values are this method's, and aren't known to be a real contact's.", "properties": {}}, "notes": ["on this polar face the barrier is rough, as the potential's slope in the semiconductor's middle is followed in a straight line to the face", "every interface is clean and at 0 K; the search lets the outer 3 to 4 Å of each crystal mix, which for a reactive metal can take up most or all of the contact, as that may be only 11 Å thick", "the search is short and can miss the lowest arrangement, and the barriers have no image lowering or band bending", "the k-mesh is shifted to leave out the zone's centre, so states at a band's very edge aren't sampled; a negative barrier means that the Fermi level lies in the band, and its size is rough", "VASP supplied the band edges' small steps from the k-mesh to the true extrema, and the spin–orbit shift", "in choosing the cells, any more or less N than a stoichiometric face has was priced at whichever end of the semiconductor's range of chemical potentials favours it least", "the search could add or remove outer atoms, so the element that meets the contact needn't be the one that usually ends this face"], "electron_barrier_eV": 3.21, "hole_barrier_eV": 2.39, "hse06_band_gap_eV": 5.61, "interface_energy_J_per_m2": 1.57, "interface_energy_with_no_reservoir_J_per_m2": 1.72, "values_are": "means over the cells", "cells_without_a_result": 0, "barrier_standard_error_eV": 0.16, "barrier_standard_error_is": "from the 0.27 eV by which such a contact's cells usually scatter", "chemical_potentials_against_the_elements_eV": {"Al": -1.63, "N": -1.63, "Pt": -0.47, "Ga": -0.78}, "cells": [{"contact_face": "(111)", "contact_strains_percent": [4.5, -3.0], "area_angstrom2": 75.2, "formula": "Al81Ga27N81Pt39", "electron_barrier_eV": 3.21, "hole_barrier_eV": 2.4, "interface_energy_J_per_m2": 1.47, "rough_electron_barrier_at_the_opposite_face_eV": 2.51, "k_mesh": [4, 4, 1], "largest_force_eV_per_angstrom": 0.013, "relaxation_settled": true, "thickest_mixed_layer_angstrom": 0.0, "contact_atoms": 66, "contact_atoms_over_3.6_angstrom_from_the_semiconductors": 45, "structure_from_the_learned_potential": {"lattice_angstrom": [[-1.553, 8.069, 0.0], [-9.318, 0.0, 0.0], [2.212, -0.16, 36.503]], "species": ["Pt", "Pt", "Pt", "Pt", "Pt", "Pt", "Pt", "Pt", "Pt", "Ga", "Ga", "Ga", "Ga", "Ga", "Ga", "Ga", "N", "N", "N", "N", "N", "N", "N", "N", "N", "Al", "Al", "Al", "Al", "Al", "Al", "Al", "Al", "Al", "N", "N", "N", "N", "N", "N", "N", "N", "N", "Al", "Al", "Al", "Al", "Al", "Al", "Al", "Al", "Al", "N", "N", "N", "N", "N", "N", "N", "N", "N", "Al", "Al", "Al", "Al", "Al", "Al", "Al", "Al", "Al", "N", "N", "N", "N", "N", "N", "N", "N", "N", "Al", "Al", "Al", "Al", "Al", "Al", "Al", "Al", "Al", "N", "N", "N", "N", "N", "N", "N", "N", "N", "Al", "Al", "Al", "Al", "Al", "Al", "Al", "Al", "Al", "N", "N", "N", "N", "N", "N", "N", "N", "N", "Al", "Al", "Al", "Al", "Al", "Al", "Al", "Al", "Al", "N", "N", "N", "N", "N", "N", "N", "N", "N", "Al", "Al", "Al", "Al", "Al", "Al", "Al", "Al", "Al", "N", "N", "N", "N", "N", "N", "N", "N", "N", "Al", "Al", "Al", "Al", "Al", "Al", "Al", "Al", "Al", "N", "N", "N", "N", "N", "N", "N", "N", "N", "Al", "Al", "Al", "Al", "Al", "Al", "Al", "Al", "Al", "Pt", "Pt", "Pt", "Pt", "Pt", "Pt", "Pt", "Pt", "Ga", "Ga", "Ga", "Ga", "Ga", "Ga", "Pt", "Pt", "Ga", "Ga", "Pt", "Pt", "Pt", "Pt", "Pt", "Pt", "Pt", "Pt", "Ga", "Ga", "Pt", "Pt", "Ga", "Ga", "Ga", "Ga", "Pt", "Pt", "Pt", "Pt", "Pt", "Pt", "Pt", "Pt", "Ga", "Ga", "Pt", "Pt", "Ga", "Ga", "Ga", "Ga"], "cartesian_positions_angstrom": [[-5.408, 7.091, -14.66], [-9.01, 3.42, -14.311], [-6.147, 2.695, -14.216], [-2.781, 7.098, -13.877], [-4.167, 4.573, -13.944], [-7.876, 0.59, -13.837], [-3.172, 1.831, -13.658], [-6.162, 5.76, -12.367], [-9.557, 5.295, -12.325], [-7.779, 2.601, -12.286], [-1.454, 2.999, -12.312], [-7.891, 7.474, -12.221], [-4.712, 7.885, -12.256], [-4.76, 2.9, -12.159], [-2.81, 5.36, -12.106], [-10.649, 7.688, -12.018], [-7.765, 2.673, -10.347], [-7.782, 8.058, -10.282], [-1.532, 2.695, -10.32], [-6.214, 5.378, -10.234], [-4.644, 8.057, -10.288], [-9.336, 5.394, -10.157], [-4.674, 2.705, -10.267], [-1.548, 8.052, -10.17], [-3.098, 5.376, -10.198], [-7.766, 4.489, -9.725], [-3.09, 1.791, -9.721], [-6.222, 1.768, -9.695], [-6.22, 7.166, -9.689], [-9.32, 1.8, -9.679], [-4.679, 4.505, -9.651], [-1.536, 4.472, -9.621], [-9.292, 7.16, -9.58], [-3.12, 7.17, -9.615], [-7.762, 4.468, -7.805], [-3.103, 1.793, -7.82], [-6.215, 1.791, -7.807], [-9.316, 1.798, -7.794], [-6.211, 7.181, -7.787], [-4.658, 4.483, -7.772], [-1.559, 4.471, -7.747], [-9.311, 7.175, -7.721], [-3.111, 7.174, -7.75], [-4.659, 2.688, -7.186], [-7.761, 2.692, -7.175], [-6.219, 5.38, -7.183], [-9.309, 5.364, -7.163], [-3.115, 0.006, -7.168], [-1.556, 2.681, -7.165], [-6.201, 0.005, -7.158], [-9.318, 0.006, -7.154], [-3.109, 5.375, -7.152], [-7.76, 8.074, -5.272], [-7.763, 2.687, -5.284], [-9.315, 5.373, -5.273], [-4.662, 8.073, -5.28], [-4.658, 2.686, -5.291], [-6.215, 5.379, -5.285], [-0.002, 0.003, -5.27], [-1.555, 2.682, -5.278], [-3.108, 5.379, -5.268], [-9.316, 7.171, -4.678], [-9.317, 1.793, -4.671], [-1.553, 4.48, -4.675], [-6.211, 7.171, -4.675], [-6.21, 1.794, -4.674], [-7.763, 4.481, -4.674], [-3.108, 7.174, -4.674], [-3.109, 1.792, -4.672], [-4.662, 4.481, -4.679], [-9.318, 7.173, -2.781], [-9.318, 1.793, -2.781], [-1.553, 4.483, -2.781], [-6.212, 7.173, -2.781], [-6.212, 1.793, -2.781], [-7.765, 4.483, -2.781], [-3.106, 7.173, -2.781], [-3.106, 1.793, -2.781], [-4.659, 4.483, -2.781], [-7.765, 8.069, -2.193], [-7.765, 2.69, -2.193], [-9.318, 5.38, -2.193], [-4.659, 8.069, -2.193], [-4.659, 2.69, -2.193], [-6.212, 5.38, -2.193], [0.0, 0.0, -2.193], [-1.553, 2.69, -2.193], [-3.106, 5.38, -2.193], [-7.765, 8.069, -0.294], [-7.765, 2.69, -0.294], [-9.318, 5.38, -0.294], [-4.659, 8.069, -0.294], [-4.659, 2.69, -0.294], [-6.212, 5.38, -0.294], [0.0, 0.0, -0.294], [-1.553, 2.69, -0.294], [-3.106, 5.38, -0.294], [-9.318, 7.173, 0.294], [-9.318, 1.793, 0.294], [-1.553, 4.483, 0.294], [-6.212, 7.173, 0.294], [-6.212, 1.793, 0.294], [-7.765, 4.483, 0.294], [-3.106, 7.173, 0.294], [-3.106, 1.793, 0.294], [-4.659, 4.483, 0.294], [-9.318, 7.173, 2.193], [-9.318, 1.793, 2.193], [-1.553, 4.483, 2.193], [-6.212, 7.173, 2.193], [-6.212, 1.793, 2.193], [-7.765, 4.483, 2.193], [-3.106, 7.173, 2.193], [-3.106, 1.793, 2.193], [-4.659, 4.483, 2.193], [-7.765, 8.069, 2.781], [-7.765, 2.69, 2.781], [-9.318, 5.38, 2.781], [-4.659, 8.069, 2.781], [-4.659, 2.69, 2.781], [-6.212, 5.38, 2.781], [0.0, 0.0, 2.781], [-1.553, 2.69, 2.781], [-3.106, 5.38, 2.781], [-7.767, 8.072, 4.685], [-7.762, 2.694, 4.682], [-9.318, 5.378, 4.68], [-4.661, 8.073, 4.68], [-4.657, 2.686, 4.687], [-6.212, 5.38, 4.688], [-0.001, -0.001, 4.691], [-1.556, 2.693, 4.686], [-3.105, 5.375, 4.687], [-9.314, 7.166, 5.266], [-9.316, 1.802, 5.258], [-1.547, 4.485, 5.274], [-6.212, 7.178, 5.263], [-6.213, 1.797, 5.272], [-7.768, 4.485, 5.272], [-3.115, 7.17, 5.259], [-3.105, 1.791, 5.277], [-4.659, 4.478, 5.268], [-9.315, 1.809, 7.157], [-3.125, 7.166, 7.163], [-6.212, 7.184, 7.164], [-4.658, 4.473, 7.176], [-9.315, 7.164, 7.174], [-7.77, 4.489, 7.182], [-1.537, 4.488, 7.189], [-6.214, 1.802, 7.183], [-3.1, 1.787, 7.197], [-0.01, 0.007, 7.685], [-6.213, 5.391, 7.734], [-3.102, 5.371, 7.74], [-1.543, 2.695, 7.76], [-7.768, 2.7, 7.766], [-6.213, 0.006, 7.746], [-4.668, 8.059, 7.772], [-4.656, 2.683, 7.768], [-9.307, 5.383, 7.798], [-0.036, 0.009, 9.558], [-6.204, 5.407, 9.624], [-3.096, 5.358, 9.65], [-7.786, 2.711, 9.694], [-1.538, 2.697, 9.685], [-6.228, 0.007, 9.653], [-4.633, 2.668, 9.706], [-4.672, 8.04, 9.725], [-9.291, 5.403, 9.773], [-3.085, 7.153, 10.224], [-4.687, 4.485, 10.236], [-9.322, 1.743, 10.292], [-9.372, 7.262, 10.227], [-3.067, 1.758, 10.275], [-7.682, 4.505, 10.339], [-6.263, 7.177, 10.338], [-1.553, 4.486, 10.327], [-6.224, 1.785, 10.326], [-7.967, 0.922, 12.405], [-6.468, 3.37, 12.479], [-2.256, 7.073, 12.574], [-4.209, 5.175, 12.584], [-1.47, 1.627, 12.617], [-6.75, 6.148, 12.674], [-5.25, 0.847, 12.668], [-1.572, 4.444, 12.871], [-9.17, 6.296, 12.868], [-3.677, 2.757, 12.976], [-4.668, 7.731, 13.389], [-8.788, 3.258, 13.41], [-9.323, 0.46, 14.621], [-5.586, 4.459, 14.586], [-7.102, 2.02, 15.009], [-3.256, 6.233, 15.086], [-7.71, 7.743, 14.834], [-2.359, 3.885, 15.349], [-4.375, 2.278, 15.38], [-9.846, 6.245, 15.299], [-5.443, 7.656, 15.883], [-9.24, 3.539, 15.973], [-1.841, 1.451, 16.09], [-7.306, 5.526, 16.081], [-4.736, 4.853, 16.966], [-8.623, 0.877, 17.047], [-6.805, 3.23, 17.202], [-2.812, 7.265, 17.28], [-5.808, 0.776, 17.583], [-1.676, 4.904, 17.679], [-3.784, 2.751, 17.805], [-9.098, 6.784, 17.638], [-9.964, 2.614, 18.431], [-6.214, 6.494, 18.267], [-3.148, 0.511, 18.558], [-8.099, 4.814, 18.841], [-3.67, 5.976, 19.288], [-7.544, 2.072, 19.377], [-9.718, 0.154, 19.567], [-5.43, 3.86, 19.606], [-2.588, 3.403, 19.922], [-8.574, 7.389, 20.067], [-5.216, 1.371, 20.206], [-10.585, 5.689, 20.277], [-5.821, 7.017, 20.725], [-9.304, 3.482, 20.917], [-2.441, 1.015, 20.897], [-7.756, 5.545, 21.626], [-8.13, 1.148, 21.644], [-4.75, 4.933, 21.826]]}, "structure_relaxed_in_r2scan": {"lattice_angstrom": [[-1.553, 8.069, 0.0], [-9.318, 0.0, 0.0], [2.207, -0.193, 36.509]], "species": ["Pt", "Pt", "Pt", "Pt", "Pt", "Pt", "Pt", "Pt", "Pt", "Ga", "Ga", "Ga", "Ga", "Ga", "Ga", "Ga", "N", "N", "N", "N", "N", "N", "N", "N", "N", "Al", "Al", "Al", "Al", "Al", "Al", "Al", "Al", "Al", "N", "N", "N", "N", "N", "N", "N", "N", "N", "Al", "Al", "Al", "Al", "Al", "Al", "Al", "Al", "Al", "N", "N", "N", "N", "N", "N", "N", "N", "N", "Al", "Al", "Al", "Al", "Al", "Al", "Al", "Al", "Al", "N", "N", "N", "N", "N", "N", "N", "N", "N", "Al", "Al", "Al", "Al", "Al", "Al", "Al", "Al", "Al", "N", "N", "N", "N", "N", "N", "N", "N", "N", "Al", "Al", "Al", "Al", "Al", "Al", "Al", "Al", "Al", "N", "N", "N", "N", "N", "N", "N", "N", "N", "Al", "Al", "Al", "Al", "Al", "Al", "Al", "Al", "Al", "N", "N", "N", "N", "N", "N", "N", "N", "N", "Al", "Al", "Al", "Al", "Al", "Al", "Al", "Al", "Al", "N", "N", "N", "N", "N", "N", "N", "N", "N", "Al", "Al", "Al", "Al", "Al", "Al", "Al", "Al", "Al", "N", "N", "N", "N", "N", "N", "N", "N", "N", "Al", "Al", "Al", "Al", "Al", "Al", "Al", "Al", "Al", "Pt", "Pt", "Pt", "Pt", "Pt", "Pt", "Pt", "Pt", "Ga", "Ga", "Ga", "Ga", "Ga", "Ga", "Pt", "Pt", "Ga", "Ga", "Pt", "Pt", "Pt", "Pt", "Pt", "Pt", "Pt", "Pt", "Ga", "Ga", "Pt", "Pt", "Ga", "Ga", "Ga", "Ga", "Pt", "Pt", "Pt", "Pt", "Pt", "Pt", "Pt", "Pt", "Ga", "Ga", "Pt", "Pt", "Ga", "Ga", "Ga", "Ga"], "cartesian_positions_angstrom": [[-5.432, 7.099, -14.638], [-9.046, 3.459, -14.298], [-6.163, 2.72, -14.192], [-2.788, 7.099, -13.858], [-4.17, 4.577, -13.947], [-7.897, 0.602, -13.798], [-3.198, 1.924, -13.597], [-6.184, 5.722, -12.359], [-9.517, 5.285, -12.275], [-7.799, 2.631, -12.282], [-1.419, 3.002, -12.295], [-7.894, 7.485, -12.216], [-4.727, 7.909, -12.272], [-4.838, 2.978, -12.124], [-2.818, 5.375, -12.1], [-10.667, 7.706, -12.009], [-7.766, 2.678, -10.329], [-7.777, 8.057, -10.259], [-1.528, 2.699, -10.294], [-6.214, 5.386, -10.194], [-4.646, 8.059, -10.285], [-9.331, 5.396, -10.127], [-4.68, 2.717, -10.236], [-1.545, 8.05, -10.154], [-3.099, 5.378, -10.183], [-7.76, 4.49, -9.713], [-3.094, 1.795, -9.742], [-6.225, 1.771, -9.693], [-6.216, 7.17, -9.687], [-9.316, 1.8, -9.679], [-4.679, 4.513, -9.64], [-1.537, 4.476, -9.623], [-9.29, 7.163, -9.578], [-3.124, 7.173, -9.621], [-7.764, 4.469, -7.782], [-3.104, 1.793, -7.814], [-6.217, 1.792, -7.789], [-9.315, 1.797, -7.779], [-6.21, 7.183, -7.77], [-4.657, 4.487, -7.75], [-1.559, 4.473, -7.734], [-9.31, 7.175, -7.707], [-3.111, 7.176, -7.74], [-4.657, 2.688, -7.191], [-7.762, 2.692, -7.173], [-6.219, 5.383, -7.184], [-9.31, 5.365, -7.165], [-3.114, 0.009, -7.173], [-1.559, 2.681, -7.173], [-6.2, 0.007, -7.159], [-9.318, 0.006, -7.159], [-3.108, 5.378, -7.153], [-7.76, 8.074, -5.266], [-7.764, 2.687, -5.275], [-9.316, 5.374, -5.267], [-4.661, 8.075, -5.275], [-4.658, 2.687, -5.286], [-6.215, 5.381, -5.278], [-0.002, 0.004, -5.266], [-1.555, 2.683, -5.275], [-3.106, 5.381, -5.262], [-9.316, 7.172, -4.682], [-9.317, 1.794, -4.676], [-1.553, 4.48, -4.679], [-6.211, 7.173, -4.679], [-6.21, 1.795, -4.677], [-7.763, 4.482, -4.678], [-3.108, 7.176, -4.677], [-3.108, 1.794, -4.677], [-4.662, 4.482, -4.683], [-9.318, 7.173, -2.781], [-9.318, 1.793, -2.781], [-1.553, 4.483, -2.781], [-6.212, 7.173, -2.781], [-6.212, 1.793, -2.781], [-7.765, 4.483, -2.781], [-3.106, 7.173, -2.781], [-3.106, 1.793, -2.781], [-4.659, 4.483, -2.781], [-7.765, 8.069, -2.193], [-7.765, 2.69, -2.193], [-9.318, 5.38, -2.193], [-4.659, 8.069, -2.193], [-4.659, 2.69, -2.193], [-6.212, 5.38, -2.193], [0.0, 0.0, -2.193], [-1.553, 2.69, -2.193], [-3.106, 5.38, -2.193], [-7.765, 8.069, -0.294], [-7.765, 2.69, -0.294], [-9.318, 5.38, -0.294], [-4.659, 8.069, -0.294], [-4.659, 2.69, -0.294], [-6.212, 5.38, -0.294], [0.0, 0.0, -0.294], [-1.553, 2.69, -0.294], [-3.106, 5.38, -0.294], [-9.318, 7.173, 0.294], [-9.318, 1.793, 0.294], [-1.553, 4.483, 0.294], [-6.212, 7.173, 0.294], [-6.212, 1.793, 0.294], [-7.765, 4.483, 0.294], [-3.106, 7.173, 0.294], [-3.106, 1.793, 0.294], [-4.659, 4.483, 0.294], [-9.318, 7.173, 2.193], [-9.318, 1.793, 2.193], [-1.553, 4.483, 2.193], [-6.212, 7.173, 2.193], [-6.212, 1.793, 2.193], [-7.765, 4.483, 2.193], [-3.106, 7.173, 2.193], [-3.106, 1.793, 2.193], [-4.659, 4.483, 2.193], [-7.765, 8.069, 2.781], [-7.765, 2.69, 2.781], [-9.318, 5.38, 2.781], [-4.659, 8.069, 2.781], [-4.659, 2.69, 2.781], [-6.212, 5.38, 2.781], [0.0, 0.0, 2.781], [-1.553, 2.69, 2.781], [-3.106, 5.38, 2.781], [-7.766, 8.073, 4.679], [-7.76, 2.693, 4.675], [-9.315, 5.378, 4.673], [-4.659, 8.073, 4.674], [-4.654, 2.686, 4.68], [-6.21, 5.38, 4.682], [0.001, -0.002, 4.683], [-1.554, 2.692, 4.68], [-3.103, 5.376, 4.68], [-9.312, 7.166, 5.27], [-9.313, 1.8, 5.263], [-1.544, 4.485, 5.278], [-6.21, 7.178, 5.268], [-6.21, 1.797, 5.277], [-7.766, 4.484, 5.275], [-3.114, 7.17, 5.265], [-3.103, 1.791, 5.283], [-4.656, 4.477, 5.272], [-9.31, 1.805, 7.153], [-3.122, 7.165, 7.158], [-6.213, 7.184, 7.162], [-4.655, 4.472, 7.169], [-9.311, 7.162, 7.167], [-7.767, 4.486, 7.172], [-1.534, 4.487, 7.18], [-6.209, 1.803, 7.178], [-3.096, 1.785, 7.192], [-0.006, 0.002, 7.698], [-6.211, 5.388, 7.738], [-3.1, 5.37, 7.75], [-1.538, 2.693, 7.767], [-7.763, 2.698, 7.781], [-6.213, 0.009, 7.759], [-4.666, 8.057, 7.787], [-4.652, 2.682, 7.786], [-9.302, 5.38, 7.81], [-0.028, 0.003, 9.558], [-6.196, 5.402, 9.61], [-3.092, 5.358, 9.642], [-7.779, 2.708, 9.686], [-1.528, 2.702, 9.673], [-6.23, 0.016, 9.649], [-4.624, 2.673, 9.703], [-4.673, 8.038, 9.719], [-9.284, 5.398, 9.755], [-3.081, 7.152, 10.24], [-4.681, 4.49, 10.237], [-9.312, 1.743, 10.283], [-9.36, 7.249, 10.235], [-3.054, 1.761, 10.277], [-7.674, 4.504, 10.354], [-6.27, 7.176, 10.33], [-1.544, 4.491, 10.325], [-6.212, 1.791, 10.361], [-8.016, 0.926, 12.433], [-6.472, 3.387, 12.498], [-2.299, 7.073, 12.582], [-4.251, 5.177, 12.594], [-1.526, 1.611, 12.582], [-6.814, 6.163, 12.6], [-5.272, 0.875, 12.738], [-1.607, 4.446, 12.851], [-9.229, 6.283, 12.883], [-3.69, 2.767, 12.989], [-4.701, 7.704, 13.318], [-8.818, 3.278, 13.354], [-9.408, 0.486, 14.631], [-5.652, 4.501, 14.594], [-7.13, 2.034, 15.004], [-3.249, 6.291, 15.101], [-7.722, 7.735, 14.823], [-2.413, 3.927, 15.355], [-4.403, 2.277, 15.41], [-9.832, 6.284, 15.381], [-5.443, 7.706, 15.902], [-9.262, 3.591, 15.934], [-1.845, 1.529, 16.182], [-7.295, 5.578, 16.144], [-4.712, 4.816, 16.925], [-8.601, 0.846, 17.019], [-6.853, 3.221, 17.194], [-2.844, 7.286, 17.302], [-5.808, 0.756, 17.677], [-1.648, 4.895, 17.735], [-3.848, 2.716, 17.829], [-9.117, 6.777, 17.736], [-10.0, 2.584, 18.4], [-6.163, 6.496, 18.26], [-3.102, 0.53, 18.612], [-8.072, 4.8, 18.859], [-3.718, 5.942, 19.264], [-7.605, 2.047, 19.376], [-9.719, 0.107, 19.606], [-5.487, 3.833, 19.615], [-2.666, 3.37, 19.934], [-8.589, 7.387, 20.131], [-5.25, 1.357, 20.254], [-10.632, 5.671, 20.309], [-5.833, 7.029, 20.717], [-9.37, 3.474, 20.862], [-2.434, 1.012, 20.954], [-7.75, 5.527, 21.627], [-8.196, 1.141, 21.666], [-4.773, 4.922, 21.802]]}}, {"contact_face": "(010)", "contact_strains_percent": [3.8, -5.0], "area_angstrom2": 58.5, "formula": "Al63Ga24N63Pt39", "electron_barrier_eV": 3.38, "hole_barrier_eV": 2.23, "interface_energy_J_per_m2": 1.48, "rough_electron_barrier_at_the_opposite_face_eV": 3.17, "k_mesh": [4, 4, 1], "largest_force_eV_per_angstrom": 0.099, "relaxation_settled": true, "thickest_mixed_layer_angstrom": 0.0, "contact_atoms": 63, "contact_atoms_over_3.6_angstrom_from_the_semiconductors": 48, "structure_from_the_learned_potential": {"lattice_angstrom": [[-1.553, 8.069, 0.0], [-6.212, -5.38, 0.0], [-0.435, 1.257, 39.073]], "species": ["Pt", "Pt", "Ga", "Pt", "Ga", "Pt", "Pt", "Pt", "Pt", "Pt", "Ga", "Pt", "Ga", "Ga", "Ga", "N", "N", "N", "N", "N", "N", "N", "Al", "Al", "Al", "Al", "Al", "Al", "Al", "N", "N", "N", "N", "N", "N", "N", "Al", "Al", "Al", "Al", "Al", "Al", "Al", "N", "N", "N", "N", "N", "N", "N", "Al", "Al", "Al", "Al", "Al", "Al", "Al", "N", "N", "N", "N", "N", "N", "N", "Al", "Al", "Al", "Al", "Al", "Al", "Al", "N", "N", "N", "N", "N", "N", "N", "Al", "Al", "Al", "Al", "Al", "Al", "Al", "N", "N", "N", "N", "N", "N", "N", "Al", "Al", "Al", "Al", "Al", "Al", "Al", "N", "N", "N", "N", "N", "N", "N", "Al", "Al", "Al", "Al", "Al", "Al", "Al", "N", "N", "N", "N", "N", "N", "N", "Al", "Al", "Al", "Al", "Al", "Al", "Al", "N", "N", "N", "N", "N", "N", "N", "Al", "Al", "Al", "Al", "Al", "Al", "Al", "Pt", "Pt", "Pt", "Pt", "Pt", "Pt", "Ga", "Ga", "Ga", "Ga", "Pt", "Pt", "Pt", "Pt", "Ga", "Ga", "Ga", "Ga", "Pt", "Pt", "Pt", "Pt", "Pt", "Pt", "Ga", "Ga", "Pt", "Pt", "Pt", "Pt", "Ga", "Ga", "Ga", "Ga", "Pt", "Pt", "Pt", "Pt", "Pt", "Pt", "Ga", "Ga", "Pt", "Pt", "Pt", "Pt", "Ga", "Ga"], "cartesian_positions_angstrom": [[-4.112, 1.155, -14.596], [-6.386, -3.548, -14.587], [-6.128, 2.725, -14.364], [-4.802, 5.03, -14.215], [-1.771, -0.532, -14.085], [-1.267, 5.918, -13.974], [-2.527, 3.418, -14.049], [-5.256, -1.217, -13.874], [-6.216, -5.077, -12.335], [-4.65, 2.702, -12.32], [-3.072, 5.194, -12.28], [-3.254, 0.124, -12.262], [-4.753, -3.002, -12.166], [-1.704, 2.156, -12.136], [-5.851, 0.397, -12.101], [-3.096, 5.358, -10.345], [-1.559, 2.677, -10.25], [-4.664, -2.692, -10.248], [-6.202, 0.015, -10.236], [-7.761, 2.68, -10.199], [-4.668, 2.7, -10.164], [-3.106, -0.01, -10.152], [-1.545, -0.908, -9.712], [-1.542, 4.472, -9.703], [-4.653, 4.483, -9.672], [-4.656, -0.904, -9.657], [-6.218, -3.605, -9.651], [-3.122, 1.788, -9.635], [-6.218, 1.814, -9.632], [-1.555, 4.482, -7.803], [-1.549, -0.916, -7.791], [-4.653, 4.495, -7.778], [-4.669, -0.906, -7.764], [-6.212, -3.584, -7.761], [-3.104, 1.795, -7.746], [-6.214, 1.792, -7.745], [-3.103, -0.01, -7.184], [-3.1, 5.378, -7.172], [-0.009, -0.004, -7.172], [-6.216, -0.003, -7.17], [-1.553, 2.694, -7.169], [-4.659, 2.695, -7.166], [-4.658, -2.692, -7.163], [-4.658, -2.693, -5.27], [-6.214, -0.004, -5.275], [-3.105, -0.004, -5.281], [-4.66, 2.692, -5.271], [-0.005, -0.001, -5.274], [-1.552, 2.693, -5.274], [-3.103, 5.377, -5.278], [-6.213, -3.588, -4.679], [-1.553, 4.482, -4.675], [-4.658, -0.898, -4.681], [-6.214, 1.792, -4.682], [-1.555, -0.898, -4.679], [-3.106, 1.791, -4.684], [-4.657, 4.482, -4.677], [-6.212, -3.586, -2.781], [-1.553, 4.483, -2.781], [-4.659, -0.897, -2.781], [-6.212, 1.793, -2.781], [-1.553, -0.897, -2.781], [-3.106, 1.793, -2.781], [-4.659, 4.483, -2.781], [-4.659, -2.69, -2.193], [-6.212, 0.0, -2.193], [-3.106, 0.0, -2.193], [-4.659, 2.69, -2.193], [0.0, 0.0, -2.193], [-1.553, 2.69, -2.193], [-3.106, 5.38, -2.193], [-4.659, -2.69, -0.294], [-6.212, 0.0, -0.294], [-3.106, 0.0, -0.294], [-4.659, 2.69, -0.294], [0.0, 0.0, -0.294], [-1.553, 2.69, -0.294], [-3.106, 5.38, -0.294], [-6.212, -3.586, 0.294], [-1.553, 4.483, 0.294], [-4.659, -0.897, 0.294], [-6.212, 1.793, 0.294], [-1.553, -0.897, 0.294], [-3.106, 1.793, 0.294], [-4.659, 4.483, 0.294], [-6.212, -3.586, 2.193], [-1.553, 4.483, 2.193], [-4.659, -0.897, 2.193], [-6.212, 1.793, 2.193], [-1.553, -0.897, 2.193], [-3.106, 1.793, 2.193], [-4.659, 4.483, 2.193], [-4.659, -2.69, 2.781], [-6.212, 0.0, 2.781], [-3.106, 0.0, 2.781], [-4.659, 2.69, 2.781], [0.0, 0.0, 2.781], [-1.553, 2.69, 2.781], [-3.106, 5.38, 2.781], [-4.658, -2.686, 4.686], [-6.213, 0.0, 4.686], [-3.105, -0.001, 4.687], [-4.662, 2.691, 4.685], [-0.004, -0.003, 4.684], [-1.554, 2.693, 4.69], [-3.104, 5.378, 4.685], [-6.211, -3.59, 5.259], [-1.552, 4.488, 5.273], [-4.66, -0.891, 5.268], [-6.216, 1.793, 5.265], [-1.555, -0.902, 5.275], [-3.11, 1.793, 5.263], [-4.656, 4.486, 5.265], [-6.207, -3.595, 7.16], [-6.22, 1.794, 7.172], [-4.657, -0.882, 7.181], [-3.115, 1.796, 7.17], [-1.546, 4.491, 7.194], [-4.656, 4.49, 7.169], [-1.556, -0.913, 7.19], [-1.547, 2.681, 7.716], [-6.203, 0.016, 7.765], [-4.674, 2.7, 7.738], [-3.095, 0.006, 7.756], [-4.661, -2.683, 7.732], [-0.006, -0.005, 7.759], [-3.111, 5.364, 7.787], [-1.554, 2.661, 9.619], [-6.204, 0.023, 9.716], [-4.696, 2.711, 9.646], [-4.677, -2.653, 9.632], [-3.07, 0.028, 9.685], [-0.028, -0.011, 9.674], [-3.106, 5.318, 9.739], [-3.14, 1.842, 10.221], [-1.504, 4.424, 10.258], [-1.553, -0.946, 10.32], [-6.198, -3.588, 10.288], [-4.598, -0.892, 10.285], [-6.231, 1.854, 10.365], [-4.747, 4.485, 10.348], [-1.048, 3.027, 12.516], [-4.814, -4.111, 12.431], [-5.713, 0.112, 12.348], [-3.958, 2.44, 12.65], [-3.209, -1.666, 12.591], [-1.911, 7.072, 12.726], [-2.892, 4.737, 12.786], [-2.191, 0.699, 12.802], [-5.261, -2.027, 14.024], [-6.049, 2.067, 14.22], [-6.569, -4.173, 14.681], [-4.75, 4.364, 14.726], [-7.259, -0.378, 14.705], [-4.13, 0.252, 14.644], [-2.539, 2.754, 14.968], [-1.829, -1.344, 14.971], [-5.672, 0.017, 16.709], [-4.901, -3.999, 16.687], [-6.755, -2.278, 16.852], [-7.533, 1.784, 16.548], [-3.807, -1.72, 16.739], [-4.604, 2.314, 16.698], [-2.918, 4.739, 16.719], [-2.232, 0.701, 16.592], [-2.595, 2.705, 18.4], [-1.779, -1.312, 18.368], [-7.34, -0.173, 18.729], [-6.643, -4.457, 18.691], [-4.747, 4.364, 18.729], [-3.964, 0.385, 18.72], [-5.296, -1.985, 19.054], [-6.047, 2.082, 19.056], [-2.907, 4.766, 20.698], [-2.193, 0.695, 20.674], [-4.067, 2.451, 20.754], [-3.234, -1.604, 20.651], [-1.143, 2.993, 20.651], [-1.825, 7.054, 20.758], [-4.985, -3.93, 20.838], [-5.622, -0.015, 20.879], [-6.081, 2.0, 22.52], [-5.215, -1.886, 22.556], [-4.629, 4.502, 22.696], [-3.629, 0.34, 22.823], [-0.646, 0.871, 22.804], [-1.26, 5.188, 22.846], [-2.569, 2.848, 22.955], [-1.764, -1.433, 23.075]]}, "structure_relaxed_in_r2scan": {"lattice_angstrom": [[-1.553, 8.069, 0.0], [-6.212, -5.38, 0.0], [-0.412, 1.187, 39.066]], "species": ["Pt", "Pt", "Ga", "Pt", "Ga", "Pt", "Pt", "Pt", "Pt", "Pt", "Ga", "Pt", "Ga", "Ga", "Ga", "N", "N", "N", "N", "N", "N", "N", "Al", "Al", "Al", "Al", "Al", "Al", "Al", "N", "N", "N", "N", "N", "N", "N", "Al", "Al", "Al", "Al", "Al", "Al", "Al", "N", "N", "N", "N", "N", "N", "N", "Al", "Al", "Al", "Al", "Al", "Al", "Al", "N", "N", "N", "N", "N", "N", "N", "Al", "Al", "Al", "Al", "Al", "Al", "Al", "N", "N", "N", "N", "N", "N", "N", "Al", "Al", "Al", "Al", "Al", "Al", "Al", "N", "N", "N", "N", "N", "N", "N", "Al", "Al", "Al", "Al", "Al", "Al", "Al", "N", "N", "N", "N", "N", "N", "N", "Al", "Al", "Al", "Al", "Al", "Al", "Al", "N", "N", "N", "N", "N", "N", "N", "Al", "Al", "Al", "Al", "Al", "Al", "Al", "N", "N", "N", "N", "N", "N", "N", "Al", "Al", "Al", "Al", "Al", "Al", "Al", "Pt", "Pt", "Pt", "Pt", "Pt", "Pt", "Ga", "Ga", "Ga", "Ga", "Pt", "Pt", "Pt", "Pt", "Ga", "Ga", "Ga", "Ga", "Pt", "Pt", "Pt", "Pt", "Pt", "Pt", "Ga", "Ga", "Pt", "Pt", "Pt", "Pt", "Ga", "Ga", "Ga", "Ga", "Pt", "Pt", "Pt", "Pt", "Pt", "Pt", "Ga", "Ga", "Pt", "Pt", "Pt", "Pt", "Ga", "Ga"], "cartesian_positions_angstrom": [[-4.13, 1.191, -14.566], [-6.474, -3.541, -14.516], [-6.126, 2.803, -14.387], [-4.745, 5.147, -14.182], [-1.78, -0.48, -14.14], [-1.247, 5.952, -13.98], [-2.511, 3.46, -14.01], [-5.29, -1.211, -13.842], [-6.232, -5.116, -12.314], [-4.709, 2.761, -12.322], [-3.051, 5.239, -12.27], [-3.219, 0.075, -12.267], [-4.74, -3.015, -12.168], [-1.737, 2.134, -12.129], [-5.826, 0.44, -12.097], [-3.09, 5.364, -10.336], [-1.562, 2.67, -10.247], [-4.668, -2.698, -10.248], [-6.195, 0.022, -10.239], [-7.763, 2.679, -10.171], [-4.663, 2.702, -10.153], [-3.11, -0.017, -10.137], [-1.548, -0.906, -9.701], [-1.537, 4.473, -9.714], [-4.652, 4.483, -9.676], [-4.657, -0.908, -9.663], [-6.221, -3.606, -9.65], [-3.126, 1.784, -9.635], [-6.214, 1.818, -9.63], [-1.553, 4.483, -7.801], [-1.55, -0.914, -7.774], [-4.652, 4.498, -7.77], [-4.671, -0.906, -7.758], [-6.211, -3.582, -7.751], [-3.103, 1.795, -7.737], [-6.212, 1.793, -7.734], [-3.105, -0.011, -7.186], [-3.098, 5.379, -7.172], [-0.008, -0.004, -7.174], [-6.216, -0.003, -7.173], [-1.552, 2.695, -7.172], [-4.657, 2.697, -7.17], [-4.657, -2.69, -7.165], [-4.656, -2.692, -5.267], [-6.214, -0.003, -5.271], [-3.106, -0.004, -5.277], [-4.659, 2.693, -5.269], [-0.005, 0.0, -5.271], [-1.551, 2.694, -5.271], [-3.102, 5.377, -5.272], [-6.212, -3.587, -4.682], [-1.552, 4.483, -4.676], [-4.658, -0.897, -4.683], [-6.214, 1.794, -4.686], [-1.554, -0.897, -4.682], [-3.106, 1.792, -4.687], [-4.657, 4.483, -4.679], [-6.212, -3.586, -2.781], [-1.553, 4.483, -2.781], [-4.659, -0.897, -2.781], [-6.212, 1.793, -2.781], [-1.553, -0.897, -2.781], [-3.106, 1.793, -2.781], [-4.659, 4.483, -2.781], [-4.659, -2.69, -2.193], [-6.212, 0.0, -2.193], [-3.106, 0.0, -2.193], [-4.659, 2.69, -2.193], [0.0, 0.0, -2.193], [-1.553, 2.69, -2.193], [-3.106, 5.38, -2.193], [-4.659, -2.69, -0.294], [-6.212, 0.0, -0.294], [-3.106, 0.0, -0.294], [-4.659, 2.69, -0.294], [0.0, 0.0, -0.294], [-1.553, 2.69, -0.294], [-3.106, 5.38, -0.294], [-6.212, -3.586, 0.294], [-1.553, 4.483, 0.294], [-4.659, -0.897, 0.294], [-6.212, 1.793, 0.294], [-1.553, -0.897, 0.294], [-3.106, 1.793, 0.294], [-4.659, 4.483, 0.294], [-6.212, -3.586, 2.193], [-1.553, 4.483, 2.193], [-4.659, -0.897, 2.193], [-6.212, 1.793, 2.193], [-1.553, -0.897, 2.193], [-3.106, 1.793, 2.193], [-4.659, 4.483, 2.193], [-4.659, -2.69, 2.781], [-6.212, 0.0, 2.781], [-3.106, 0.0, 2.781], [-4.659, 2.69, 2.781], [0.0, 0.0, 2.781], [-1.553, 2.69, 2.781], [-3.106, 5.38, 2.781], [-4.66, -2.685, 4.678], [-6.215, 0.001, 4.677], [-3.105, 0.0, 4.678], [-4.664, 2.692, 4.677], [-0.008, -0.003, 4.676], [-1.556, 2.694, 4.681], [-3.106, 5.38, 4.677], [-6.212, -3.59, 5.262], [-1.555, 4.489, 5.278], [-4.66, -0.889, 5.271], [-6.219, 1.794, 5.269], [-1.557, -0.902, 5.282], [-3.112, 1.793, 5.267], [-4.658, 4.487, 5.271], [-6.211, -3.594, 7.15], [-6.226, 1.797, 7.161], [-4.661, -0.876, 7.166], [-3.119, 1.796, 7.162], [-1.553, 4.491, 7.183], [-4.663, 4.492, 7.164], [-1.563, -0.913, 7.188], [-1.55, 2.681, 7.726], [-6.209, 0.018, 7.769], [-4.681, 2.699, 7.747], [-3.103, 0.007, 7.772], [-4.668, -2.675, 7.741], [-0.011, -0.002, 7.772], [-3.117, 5.361, 7.803], [-1.558, 2.66, 9.605], [-6.215, 0.029, 9.69], [-4.708, 2.708, 9.632], [-4.687, -2.632, 9.614], [-3.083, 0.033, 9.683], [-0.037, -0.003, 9.665], [-3.12, 5.316, 9.74], [-3.146, 1.848, 10.214], [-1.505, 4.422, 10.246], [-1.558, -0.94, 10.321], [-6.192, -3.58, 10.295], [-4.617, -0.876, 10.311], [-6.244, 1.852, 10.376], [-4.777, 4.48, 10.348], [-1.062, 3.025, 12.54], [-4.784, -4.101, 12.453], [-5.692, 0.111, 12.442], [-3.938, 2.45, 12.664], [-3.193, -1.615, 12.61], [-1.896, 7.051, 12.748], [-2.899, 4.749, 12.794], [-2.165, 0.708, 12.812], [-5.253, -2.025, 13.966], [-6.037, 2.08, 14.205], [-6.546, -4.185, 14.732], [-4.76, 4.447, 14.774], [-7.267, -0.432, 14.767], [-4.12, 0.267, 14.717], [-2.545, 2.75, 14.989], [-1.8, -1.326, 14.988], [-5.661, 0.013, 16.734], [-4.895, -3.983, 16.701], [-6.756, -2.294, 16.898], [-7.491, 1.765, 16.626], [-3.806, -1.698, 16.876], [-4.608, 2.347, 16.691], [-2.938, 4.782, 16.747], [-2.208, 0.682, 16.623], [-2.594, 2.711, 18.39], [-1.748, -1.288, 18.387], [-7.353, -0.204, 18.762], [-6.629, -4.431, 18.742], [-4.727, 4.29, 18.778], [-3.949, 0.451, 18.761], [-5.3, -1.981, 19.074], [-6.056, 2.072, 19.08], [-2.941, 4.761, 20.694], [-2.167, 0.704, 20.684], [-4.074, 2.414, 20.828], [-3.217, -1.616, 20.647], [-1.177, 3.03, 20.714], [-1.822, 7.058, 20.767], [-4.992, -3.855, 20.877], [-5.621, -0.038, 20.884], [-6.078, 1.99, 22.527], [-5.232, -1.846, 22.643], [-4.652, 4.508, 22.728], [-3.618, 0.311, 22.791], [-0.621, 0.856, 22.805], [-1.264, 5.16, 22.852], [-2.592, 2.843, 22.958], [-1.746, -1.447, 23.065]]}}, {"contact_face": "(110)", "contact_strains_percent": [4.7, -2.0], "area_angstrom2": 66.8, "formula": "Al72Ga26N72Pt42", "electron_barrier_eV": 3.05, "hole_barrier_eV": 2.56, "interface_energy_J_per_m2": 1.75, "rough_electron_barrier_at_the_opposite_face_eV": 2.54, "k_mesh": [6, 2, 1], "largest_force_eV_per_angstrom": 0.119, "relaxation_settled": true, "thickest_mixed_layer_angstrom": 0.0, "contact_atoms": 68, "contact_atoms_over_3.6_angstrom_from_the_semiconductors": 51, "structure_from_the_learned_potential": {"lattice_angstrom": [[0.0, 5.38, 0.0], [-12.424, 0.0, 0.0], [4.004, -0.889, 38.528]], "species": ["Pt", "Pt", "Pt", "Pt", "Pt", "Pt", "Ga", "Ga", "Pt", "Pt", "Pt", "Pt", "Ga", "Pt", "Pt", "Ga", "Ga", "Ga", "Ga", "Ga", "N", "N", "N", "N", "N", "N", "N", "N", "Al", "Al", "Al", "Al", "Al", "Al", "Al", "Al", "N", "N", "N", "N", "N", "N", "N", "N", "Al", "Al", "Al", "Al", "Al", "Al", "Al", "Al", "N", "N", "N", "N", "N", "N", "N", "N", "Al", "Al", "Al", "Al", "Al", "Al", "Al", "Al", "N", "N", "N", "N", "N", "N", "N", "N", "Al", "Al", "Al", "Al", "Al", "Al", "Al", "Al", "N", "N", "N", "N", "N", "N", "N", "N", "Al", "Al", "Al", "Al", "Al", "Al", "Al", "Al", "N", "N", "N", "N", "N", "N", "N", "N", "Al", "Al", "Al", "Al", "Al", "Al", "Al", "Al", "N", "N", "N", "N", "N", "N", "N", "N", "Al", "Al", "Al", "Al", "Al", "Al", "Al", "Al", "N", "N", "N", "N", "N", "N", "N", "N", "Al", "Al", "Al", "Al", "Al", "Al", "Al", "Al", "N", "N", "N", "N", "N", "N", "N", "N", "Al", "Al", "Al", "Al", "Al", "Al", "Al", "Al", "Pt", "Pt", "Pt", "Pt", "Pt", "Pt", "Ga", "Ga", "Ga", "Pt", "Pt", "Pt", "Pt", "Pt", "Pt", "Ga", "Ga", "Ga", "Pt", "Pt", "Pt", "Ga", "Ga", "Ga", "Pt", "Pt", "Pt", "Pt", "Pt", "Pt", "Ga", "Ga", "Ga", "Pt", "Pt", "Pt", "Pt", "Pt", "Pt", "Ga", "Ga", "Ga", "Pt", "Pt", "Pt", "Ga", "Ga", "Ga"], "cartesian_positions_angstrom": [[-4.44, 2.871, -15.69], [-8.505, 2.713, -15.606], [-0.316, 2.864, -15.613], [-4.353, 0.178, -15.292], [-8.656, 5.358, -15.104], [-0.352, 0.205, -15.021], [-2.369, 4.252, -14.536], [-10.768, 4.22, -14.384], [-10.517, 1.719, -13.88], [-6.246, 4.066, -13.913], [-6.519, 1.465, -13.88], [-2.707, 1.905, -13.762], [-4.734, 2.611, -12.464], [0.015, 5.195, -12.37], [-9.292, 5.12, -12.382], [-8.082, 2.813, -12.394], [-1.211, 2.944, -12.158], [-2.476, 0.18, -12.111], [-6.783, -0.001, -12.029], [-10.921, 3.102, -11.976], [-4.665, 2.68, -10.428], [-7.785, 2.668, -10.345], [-3.073, -0.001, -10.292], [-1.53, 2.701, -10.232], [-9.322, 5.355, -10.202], [-12.418, 0.0, -10.174], [-6.244, 5.365, -10.222], [-10.872, 2.712, -10.121], [-4.652, 4.467, -9.757], [-3.114, 1.817, -9.714], [-6.224, 1.811, -9.725], [-9.307, 1.767, -9.669], [-12.42, 1.778, -9.616], [-7.808, 4.433, -9.632], [-1.524, 4.484, -9.603], [-10.871, 4.519, -9.582], [-4.652, 4.477, -7.85], [-3.119, 1.797, -7.821], [-6.204, 1.802, -7.828], [-9.304, 1.785, -7.769], [-0.008, 1.79, -7.736], [-7.763, 4.464, -7.76], [-1.561, 4.484, -7.74], [-10.87, 4.49, -7.71], [-6.204, -0.0, -7.208], [-3.12, 0.005, -7.185], [-4.662, 2.696, -7.194], [-10.864, 2.684, -7.157], [-1.564, 2.685, -7.16], [-7.758, 2.677, -7.163], [-9.309, -0.001, -7.145], [-12.427, 0.001, -7.131], [-9.31, -0.001, -5.261], [-10.867, 2.684, -5.267], [-6.204, 5.381, -5.304], [-7.757, 2.684, -5.275], [-3.116, 5.384, -5.291], [-4.661, 2.694, -5.298], [-0.006, -0.002, -5.252], [-1.563, 2.686, -5.273], [-10.869, 4.48, -4.672], [-0.002, 1.794, -4.671], [-7.757, 4.482, -4.679], [-9.315, 1.792, -4.669], [-4.662, 4.484, -4.68], [-6.208, 1.789, -4.68], [-1.562, 4.482, -4.676], [-3.112, 1.793, -4.676], [-10.871, 4.483, -2.781], [0.0, 1.793, -2.781], [-7.765, 4.483, -2.781], [-9.318, 1.793, -2.781], [-4.659, 4.483, -2.781], [-6.212, 1.793, -2.781], [-1.553, 4.483, -2.781], [-3.106, 1.793, -2.781], [-9.318, 0.0, -2.193], [-10.871, 2.69, -2.193], [-6.212, 5.38, -2.193], [-7.765, 2.69, -2.193], [-3.106, 5.38, -2.193], [-4.659, 2.69, -2.193], [0.0, 0.0, -2.193], [-1.553, 2.69, -2.193], [-9.318, 0.0, -0.294], [-10.871, 2.69, -0.294], [-6.212, 5.38, -0.294], [-7.765, 2.69, -0.294], [-3.106, 5.38, -0.294], [-4.659, 2.69, -0.294], [0.0, 0.0, -0.294], [-1.553, 2.69, -0.294], [-10.871, 4.483, 0.294], [0.0, 1.793, 0.294], [-7.765, 4.483, 0.294], [-9.318, 1.793, 0.294], [-4.659, 4.483, 0.294], [-6.212, 1.793, 0.294], [-1.553, 4.483, 0.294], [-3.106, 1.793, 0.294], [-10.871, 4.483, 2.193], [0.0, 1.793, 2.193], [-7.765, 4.483, 2.193], [-9.318, 1.793, 2.193], [-4.659, 4.483, 2.193], [-6.212, 1.793, 2.193], [-1.553, 4.483, 2.193], [-3.106, 1.793, 2.193], [-9.318, 0.0, 2.781], [-10.871, 2.69, 2.781], [-6.212, 5.38, 2.781], [-7.765, 2.69, 2.781], [-3.106, 5.38, 2.781], [-4.659, 2.69, 2.781], [0.0, 0.0, 2.781], [-1.553, 2.69, 2.781], [-9.316, 0.002, 4.691], [-10.869, 2.687, 4.685], [-6.214, 5.379, 4.686], [-7.764, 2.69, 4.685], [-3.107, 5.379, 4.684], [-4.661, 2.692, 4.689], [-0.001, 0.003, 4.692], [-1.554, 2.689, 4.683], [-10.869, 4.479, 5.258], [-0.001, 1.801, 5.269], [-7.763, 4.48, 5.271], [-9.314, 1.798, 5.273], [-4.661, 4.487, 5.269], [-6.214, 1.792, 5.269], [-1.557, 4.48, 5.262], [-3.108, 1.793, 5.264], [-10.87, 4.475, 7.164], [-6.214, 1.79, 7.177], [-3.108, 1.792, 7.17], [-4.66, 4.493, 7.178], [-7.766, 4.476, 7.182], [-1.555, 4.478, 7.17], [-9.31, 1.802, 7.19], [-0.002, 1.808, 7.186], [-9.322, 0.001, 7.729], [-12.422, 0.003, 7.704], [-4.661, 2.696, 7.736], [-3.1, 5.382, 7.752], [-6.22, 5.379, 7.762], [-10.863, 2.69, 7.767], [-1.572, 2.69, 7.764], [-7.748, 2.689, 7.782], [-9.364, 5.374, 9.635], [-12.4, 5.382, 9.608], [-4.663, 2.713, 9.636], [-3.062, 5.372, 9.672], [-6.248, 5.366, 9.685], [-7.708, 2.684, 9.728], [-1.611, 2.687, 9.705], [-10.856, 2.686, 9.717], [-10.891, 4.481, 10.26], [-4.651, 4.518, 10.276], [-9.275, 1.783, 10.314], [-0.028, 1.812, 10.257], [-1.496, 4.489, 10.267], [-7.83, 4.5, 10.301], [-6.134, 1.762, 10.338], [-3.183, 1.772, 10.335], [-4.573, 0.613, 12.399], [-8.717, 0.471, 12.468], [-0.344, 0.44, 12.352], [-8.682, 3.14, 12.574], [-0.399, 3.127, 12.548], [-4.534, 3.22, 12.56], [-2.472, 4.573, 13.106], [-6.607, 4.575, 13.083], [-10.752, 4.455, 13.294], [-6.626, 1.692, 14.015], [-2.491, 1.676, 13.978], [-10.775, 1.65, 14.033], [-4.566, 5.404, 15.155], [-8.66, 5.485, 15.24], [-0.492, 5.355, 15.046], [-4.564, 2.784, 15.064], [-8.676, 2.798, 15.084], [-0.439, 2.72, 15.08], [-6.635, 3.756, 16.259], [-10.767, 3.802, 16.101], [-2.494, 3.701, 16.248], [-6.598, 1.02, 16.591], [-10.779, 1.016, 16.592], [-2.504, 0.996, 16.534], [-8.661, 5.077, 17.968], [-0.442, 5.18, 17.754], [-4.515, 5.08, 17.893], [-8.761, 2.393, 17.71], [-0.327, 2.484, 17.716], [-4.584, 2.398, 17.692], [-6.59, 3.959, 18.917], [-10.797, 3.952, 18.793], [-2.453, 3.974, 18.942], [-6.606, 1.271, 19.293], [-10.774, 1.184, 19.34], [-2.493, 1.323, 19.23], [-8.644, 5.181, 20.705], [-0.513, 5.057, 20.471], [-4.526, 5.104, 20.628], [-8.684, 2.386, 20.352], [-0.447, 2.338, 20.349], [-4.519, 2.349, 20.399], [-6.595, 3.345, 21.465], [-10.769, 3.41, 21.323], [-2.515, 3.383, 21.597], [-6.6, 0.549, 22.068], [-10.778, 0.562, 22.063], [-2.464, 0.56, 22.014]]}, "structure_relaxed_in_r2scan": {"lattice_angstrom": [[0.0, 5.38, 0.0], [-12.424, 0.0, 0.0], [4.01, -0.787, 38.579]], "species": ["Pt", "Pt", "Pt", "Pt", "Pt", "Pt", "Ga", "Ga", "Pt", "Pt", "Pt", "Pt", "Ga", "Pt", "Pt", "Ga", "Ga", "Ga", "Ga", "Ga", "N", "N", "N", "N", "N", "N", "N", "N", "Al", "Al", "Al", "Al", "Al", "Al", "Al", "Al", "N", "N", "N", "N", "N", "N", "N", "N", "Al", "Al", "Al", "Al", "Al", "Al", "Al", "Al", "N", "N", "N", "N", "N", "N", "N", "N", "Al", "Al", "Al", "Al", "Al", "Al", "Al", "Al", "N", "N", "N", "N", "N", "N", "N", "N", "Al", "Al", "Al", "Al", "Al", "Al", "Al", "Al", "N", "N", "N", "N", "N", "N", "N", "N", "Al", "Al", "Al", "Al", "Al", "Al", "Al", "Al", "N", "N", "N", "N", "N", "N", "N", "N", "Al", "Al", "Al", "Al", "Al", "Al", "Al", "Al", "N", "N", "N", "N", "N", "N", "N", "N", "Al", "Al", "Al", "Al", "Al", "Al", "Al", "Al", "N", "N", "N", "N", "N", "N", "N", "N", "Al", "Al", "Al", "Al", "Al", "Al", "Al", "Al", "N", "N", "N", "N", "N", "N", "N", "N", "Al", "Al", "Al", "Al", "Al", "Al", "Al", "Al", "Pt", "Pt", "Pt", "Pt", "Pt", "Pt", "Ga", "Ga", "Ga", "Pt", "Pt", "Pt", "Pt", "Pt", "Pt", "Ga", "Ga", "Ga", "Pt", "Pt", "Pt", "Ga", "Ga", "Ga", "Pt", "Pt", "Pt", "Pt", "Pt", "Pt", "Ga", "Ga", "Ga", "Pt", "Pt", "Pt", "Pt", "Pt", "Pt", "Ga", "Ga", "Ga", "Pt", "Pt", "Pt", "Ga", "Ga", "Ga"], "cartesian_positions_angstrom": [[-4.449, 2.763, -15.714], [-8.539, 2.704, -15.597], [-0.303, 2.853, -15.619], [-4.349, 0.066, -15.259], [-8.589, 5.33, -15.112], [-0.345, 0.191, -14.975], [-2.348, 4.188, -14.53], [-10.732, 4.202, -14.419], [-10.531, 1.701, -13.889], [-6.125, 4.054, -13.817], [-6.534, 1.477, -13.851], [-2.659, 1.852, -13.748], [-4.686, 2.54, -12.439], [0.01, 5.223, -12.336], [-9.312, 5.116, -12.369], [-8.061, 2.842, -12.372], [-1.185, 2.915, -12.151], [-2.512, 0.113, -12.124], [-6.808, 0.015, -12.011], [-10.915, 3.089, -11.985], [-4.662, 2.672, -10.404], [-7.788, 2.68, -10.312], [-3.077, -0.004, -10.284], [-1.526, 2.707, -10.214], [-9.321, 5.367, -10.182], [-12.416, 0.012, -10.14], [-6.255, 5.368, -10.204], [-10.871, 2.724, -10.114], [-4.659, 4.466, -9.763], [-3.107, 1.815, -9.716], [-6.227, 1.816, -9.717], [-9.31, 1.777, -9.666], [-12.415, 1.788, -9.612], [-7.815, 4.441, -9.62], [-1.519, 4.487, -9.609], [-10.869, 4.528, -9.585], [-4.654, 4.477, -7.84], [-3.116, 1.797, -7.81], [-6.207, 1.803, -7.809], [-9.307, 1.789, -7.754], [-0.004, 1.797, -7.721], [-7.766, 4.468, -7.74], [-1.561, 4.487, -7.732], [-10.869, 4.495, -7.699], [-6.203, -0.0, -7.207], [-3.12, 0.005, -7.188], [-4.661, 2.697, -7.195], [-10.863, 2.691, -7.155], [-1.564, 2.688, -7.163], [-7.759, 2.679, -7.161], [-9.311, 0.003, -7.143], [-12.428, 0.005, -7.137], [-9.311, 0.001, -5.255], [-10.867, 2.686, -5.26], [-6.204, 5.382, -5.298], [-7.758, 2.685, -5.269], [-3.117, 5.385, -5.287], [-4.66, 2.695, -5.294], [-0.006, -0.001, -5.25], [-1.563, 2.688, -5.269], [-10.869, 4.482, -4.674], [-0.002, 1.795, -4.674], [-7.757, 4.483, -4.681], [-9.315, 1.794, -4.67], [-4.661, 4.485, -4.682], [-6.207, 1.791, -4.682], [-1.561, 4.484, -4.679], [-3.112, 1.794, -4.679], [-10.871, 4.483, -2.781], [0.0, 1.793, -2.781], [-7.765, 4.483, -2.781], [-9.318, 1.793, -2.781], [-4.659, 4.483, -2.781], [-6.212, 1.793, -2.781], [-1.553, 4.483, -2.781], [-3.106, 1.793, -2.781], [-9.318, 0.0, -2.193], [-10.871, 2.69, -2.193], [-6.212, 5.38, -2.193], [-7.765, 2.69, -2.193], [-3.106, 5.38, -2.193], [-4.659, 2.69, -2.193], [0.0, 0.0, -2.193], [-1.553, 2.69, -2.193], [-9.318, 0.0, -0.294], [-10.871, 2.69, -0.294], [-6.212, 5.38, -0.294], [-7.765, 2.69, -0.294], [-3.106, 5.38, -0.294], [-4.659, 2.69, -0.294], [0.0, 0.0, -0.294], [-1.553, 2.69, -0.294], [-10.871, 4.483, 0.294], [0.0, 1.793, 0.294], [-7.765, 4.483, 0.294], [-9.318, 1.793, 0.294], [-4.659, 4.483, 0.294], [-6.212, 1.793, 0.294], [-1.553, 4.483, 0.294], [-3.106, 1.793, 0.294], [-10.871, 4.483, 2.193], [0.0, 1.793, 2.193], [-7.765, 4.483, 2.193], [-9.318, 1.793, 2.193], [-4.659, 4.483, 2.193], [-6.212, 1.793, 2.193], [-1.553, 4.483, 2.193], [-3.106, 1.793, 2.193], [-9.318, 0.0, 2.781], [-10.871, 2.69, 2.781], [-6.212, 5.38, 2.781], [-7.765, 2.69, 2.781], [-3.106, 5.38, 2.781], [-4.659, 2.69, 2.781], [0.0, 0.0, 2.781], [-1.553, 2.69, 2.781], [-9.314, -0.009, 4.684], [-10.868, 2.675, 4.675], [-6.211, 5.371, 4.68], [-7.761, 2.68, 4.678], [-3.108, 5.371, 4.678], [-4.66, 2.683, 4.685], [-0.0, -0.01, 4.685], [-1.556, 2.678, 4.674], [-10.867, 4.464, 5.257], [-0.003, 1.789, 5.264], [-7.758, 4.468, 5.27], [-9.311, 1.787, 5.268], [-4.659, 4.477, 5.276], [-6.211, 1.781, 5.276], [-1.56, 4.467, 5.261], [-3.107, 1.782, 5.271], [-10.866, 4.442, 7.153], [-6.21, 1.77, 7.179], [-3.108, 1.772, 7.172], [-4.658, 4.475, 7.179], [-7.759, 4.456, 7.171], [-1.56, 4.454, 7.156], [-9.305, 1.779, 7.172], [-0.005, 1.785, 7.165], [-9.317, -0.022, 7.72], [-12.424, -0.023, 7.69], [-4.659, 2.679, 7.756], [-3.096, 5.36, 7.77], [-6.218, 5.357, 7.779], [-10.865, 2.648, 7.765], [-1.568, 2.668, 7.777], [-7.748, 2.669, 7.788], [-9.358, 5.341, 9.603], [-12.395, 5.341, 9.558], [-4.661, 2.689, 9.65], [-3.055, 5.341, 9.677], [-6.248, 5.334, 9.69], [-7.715, 2.655, 9.712], [-1.596, 2.654, 9.699], [-10.859, 2.619, 9.703], [-10.888, 4.429, 10.135], [-4.646, 4.499, 10.304], [-9.266, 1.74, 10.329], [-0.034, 1.741, 10.287], [-1.47, 4.468, 10.269], [-7.838, 4.474, 10.304], [-6.146, 1.735, 10.332], [-3.17, 1.745, 10.332], [-4.594, 0.711, 12.444], [-8.63, 0.634, 12.534], [-0.443, 0.66, 12.489], [-8.74, 3.303, 12.606], [-0.4, 3.33, 12.59], [-4.521, 3.311, 12.634], [-2.516, 4.72, 13.022], [-6.593, 4.642, 13.066], [-10.765, 4.722, 13.07], [-6.632, 1.866, 14.054], [-2.476, 1.813, 14.038], [-10.771, 1.793, 14.026], [-4.556, 5.55, 15.252], [-8.69, 5.623, 15.359], [-0.428, 5.532, 15.248], [-4.554, 2.924, 15.135], [-8.702, 2.964, 15.109], [-0.406, 2.922, 15.096], [-6.64, 3.868, 16.301], [-10.752, 3.865, 16.265], [-2.483, 3.781, 16.325], [-6.596, 1.096, 16.615], [-10.792, 1.08, 16.603], [-2.487, 1.061, 16.567], [-8.672, 5.046, 18.083], [-0.462, 5.125, 17.938], [-4.497, 5.137, 17.977], [-8.714, 2.362, 17.698], [-0.338, 2.436, 17.716], [-4.611, 2.453, 17.746], [-6.561, 3.948, 18.933], [-10.808, 3.944, 18.873], [-2.48, 3.995, 19.026], [-6.622, 1.256, 19.357], [-10.761, 1.22, 19.376], [-2.489, 1.358, 19.255], [-8.672, 5.203, 20.797], [-0.504, 5.117, 20.619], [-4.51, 5.116, 20.704], [-8.687, 2.401, 20.384], [-0.446, 2.361, 20.377], [-4.526, 2.334, 20.452], [-6.6, 3.382, 21.487], [-10.782, 3.407, 21.402], [-2.503, 3.39, 21.644], [-6.594, 0.576, 22.117], [-10.764, 0.576, 22.137], [-2.501, 0.572, 22.121]]}}], "notes_on_the_results": {"notes": ["the search could add or remove atoms at the chemical potentials given, as if from a reservoir, and the interface energy includes what that gained; had the two crystals been their only source, with pure elements left over, the same cells would give 1.72 J/m², or less if those elements reacted in turn"]}, "run_times": ["structure search with the learned potential PET-MAD, 3 runs (189 to 228 atoms): 933 to 1,562 s each on 16 vCPUs (AMD EPYC).", "r²SCAN relaxation in our DFT code, 3 runs (189 to 228 atoms): 281 to 1,010 s each on 16 vCPUs (AMD EPYC).", "r²SCAN single point in our DFT code (228 atoms): 2,004 s on 16 vCPUs (AMD EPYC).", "r²SCAN single point in our DFT code, 2 runs (189 to 212 atoms): 227 to 228 s each on 16 vCPUs (AMD EPYC)."]}